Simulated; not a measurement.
{"material": "amorphous As₁₈Se₈₂", "family": "infrared chalcogenide glasses", "design": {"base": "Se", "second": "As", "second_percent": 18, "third": null, "third_percent": 0, "fourth": null, "fourth_percent": 0}, "nominal_atomic_percent": {"As": 18.0, "Se": 82.0}, "method": "One cell of this glass, which learned potentials quenched from the melt and DFT then relaxed. One cell's values scatter about the glass's. The melts were cooled under a load, which was chosen to bring six trial glasses near their measured densities. So fast a quench leaves more disorder than a real glass has, and the composition may really crystallise or unmix. VASP then calculated the cells in r²SCAN+rVV10 at one k-point, without spin. A cell counts as relaxed if no force is over 0.15 eV/Å. A learned potential proposes how the ions follow a strain or a field, and directions in which it slides are pinned. That can leave one cell's modulus a fifth too high. The moduli are Voigt's averages, an upper bound. Neighbours are counted within 0.4 Å of the sum of their covalent radii but not across four-membered rings, and their means are over the atoms. The mean bond length averages each kind of bond's median. The formation energy is from the elements' crystals and molecules, whose runs had their own cutoff and k-meshes, with no correction. The electrons' responses are plain r²SCAN's. The spectrum is of independent electrons on a finer mesh, with the empty bands raised by HSE06's shift. Tauc's line is fitted where α is 100,000 to 400,000 per cm. The index is at 1550 nm, from that spectrum alone. The index leaves out the defects' absorption, below the Tauc gap or under 0.25 eV in r²SCAN. A nearly gapless cell's index can be a fifth from the others'.", "check_against_measurements": {"summary": "Against measurements on chalcogenide films and glasses, this method's mean error, and its root-mean-square error in a change, were: density 3% low and 4% (32 cases, and 1 with no value); Young's modulus 14% low and 20% (32 cases); index 7% high and 11% (18 cases); dielectric constant κ 4% high and 24% (8 cases, and 2 with no value); Tauc gap 22% low and 29% (27 cases). Over amorphous materials of all sorts, they were 1% high and 2% for 50 bond lengths, and 1% high and 13% for 53 coordination numbers. Between like materials the Tauc gap did no better than predicting no change. There were too few cases to judge dielectric constant κ. No formation energy or thermal conductivity was compared.", "properties": {"density": {"bar": "met", "least_change_taken_as_resolved": "10%"}, "Young's modulus": {"bar": "missed, with an error in a change of 20%, against a bar of 13% and 44% for predicting no change", "least_change_taken_as_resolved": "22%"}, "refractive index": {"bar": "missed, with an error in a change of 11%, against a bar of 3.5% and 22% for predicting no change", "least_change_taken_as_resolved": "13%"}, "mean bond length": {"bar": "missed, with an error in a change of 2.7% among films, against a bar of 2% and 22% for predicting no change", "least_change_taken_as_resolved": "4%"}, "mean coordination number": {"bar": "missed, with an error in a change of 13% (15% among films), against a bar of 10% and 69% for predicting no change", "least_change_taken_as_resolved": "17%"}}, "failed": {"Tauc gap, between like materials": "an error in a change of 29%, against a bar of 9% and 24% for predicting no change"}}, "atoms_in_the_cell": {"As": 18, "Se": 82}, "density_g_per_cm3": 4.3, "youngs_modulus_gpa": 13.256, "mean_coordination": 2.16, "mean_bond_length_angstrom": 2.39, "formation_energy_ev_per_atom": 0.042, "static_dielectric_constant": 9.461, "refractive_index": 2.728, "tauc_gap_ev": 1.532, "bulk_modulus_gpa": 10.252, "shear_modulus_gpa": 5.16, "electronic_dielectric_constant": 7.563, "hse06_gap_between_levels_at_gamma_ev": 0.928, "failures": [], "structure_from_the_learned_potential": {"cubic_cell_side_angstrom": 14.36, "positions_angstrom": {"As": [[0.4, 1.928, 6.064], [7.038, 6.122, 9.397], [12.377, 13.178, 9.337], [2.769, 8.63, 12.702], [0.552, 1.131, 2.423], [10.021, 13.868, 0.358], [0.591, 5.231, 4.895], [11.373, 13.327, 5.398], [10.649, 2.391, 5.574], [8.798, 0.128, 7.98], [0.737, 3.878, 0.382], [6.411, 8.938, 11.608], [3.937, 6.043, 5.298], [9.315, 9.777, 0.284], [11.984, 10.102, 5.124], [2.669, 14.224, 12.653], [11.383, 1.355, 11.441], [11.27, 5.605, 3.862]], "Se": [[4.8, 1.815, 5.962], [3.257, 1.444, 10.941], [13.901, 13.774, 1.02], [4.894, 4.684, 3.548], [4.905, 13.439, 13.24], [2.785, 7.664, 2.634], [10.524, 4.597, 0.84], [1.001, 6.129, 2.651], [4.697, 7.577, 13.722], [0.764, 3.672, 9.347], [6.385, 13.425, 4.206], [4.102, 4.911, 10.401], [7.347, 7.532, 4.25], [7.674, 11.026, 11.441], [1.68, 12.471, 11.3], [4.296, 3.369, 8.015], [5.411, 8.011, 5.42], [2.818, 6.691, 9.723], [10.023, 5.173, 7.499], [4.096, 5.526, 0.36], [5.574, 13.962, 2.013], [2.381, 9.924, 5.548], [13.732, 3.688, 7.404], [8.252, 6.738, 7.414], [0.148, 2.781, 12.635], [8.038, 10.469, 6.592], [4.333, 10.198, 11.772], [6.34, 0.164, 11.72], [12.152, 0.694, 0.063], [2.119, 10.378, 14.321], [12.333, 10.424, 10.816], [1.999, 9.794, 3.186], [8.841, 0.862, 2.002], [8.234, 1.957, 9.449], [10.952, 8.856, 11.781], [0.117, 9.337, 10.747], [8.599, 1.167, 5.757], [10.442, 2.708, 9.648], [5.742, 11.237, 4.552], [13.277, 6.649, 13.802], [13.435, 0.699, 10.396], [5.304, 5.222, 7.094], [10.931, 6.512, 13.938], [3.477, 12.945, 2.052], [5.227, 2.215, 11.925], [8.166, 7.691, 0.765], [2.229, 2.099, 0.997], [9.764, 9.407, 7.816], [14.153, 10.253, 14.08], [2.011, 1.051, 7.637], [11.678, 10.713, 7.401], [7.714, 2.262, 0.489], [6.385, 8.221, 2.154], [12.435, 3.647, 11.966], [6.226, 3.104, 4.714], [13.15, 4.077, 3.768], [3.733, 11.785, 5.771], [11.76, 0.874, 3.985], [5.992, 8.302, 9.32], [10.938, 12.259, 1.899], [0.875, 9.423, 8.539], [2.751, 12.268, 9.224], [10.766, 7.098, 10.137], [13.649, 8.375, 1.003], [6.771, 11.435, 8.332], [7.577, 11.207, 13.798], [9.601, 3.93, 4.006], [0.596, 5.824, 10.154], [13.35, 12.034, 4.728], [2.408, 4.786, 13.235], [6.511, 13.701, 7.753], [11.457, 6.45, 6.163], [13.77, 8.432, 5.315], [14.009, 7.631, 7.524], [1.229, 13.138, 7.693], [8.849, 6.178, 11.066], [10.333, 13.267, 10.484], [9.554, 3.071, 13.644], [12.191, 0.214, 7.297], [9.056, 10.903, 2.38], [1.995, 3.267, 4.803], [2.008, 13.967, 3.586]]}}, "structure_relaxed_by_dft": {"cubic_cell_side_angstrom": 14.456, "positions_angstrom": {"As": [[0.541, 2.047, 6.041], [7.218, 5.996, 9.723], [12.615, 13.075, 9.02], [2.77, 9.002, 13.194], [0.45, 1.335, 2.336], [10.182, 13.732, 0.389], [0.719, 5.439, 4.968], [11.427, 13.412, 5.323], [10.767, 2.411, 5.562], [8.574, 0.085, 7.694], [0.828, 4.001, 0.047], [6.0, 8.572, 11.759], [3.912, 6.337, 5.252], [9.655, 9.703, 0.544], [12.079, 10.019, 5.209], [2.497, 13.902, 12.521], [11.254, 0.76, 11.228], [11.417, 5.744, 3.923]], "Se": [[5.008, 2.051, 5.724], [3.348, 1.113, 10.995], [14.073, 13.782, 1.254], [4.993, 5.017, 3.526], [4.587, 12.886, 13.302], [2.622, 8.006, 2.623], [10.71, 4.725, 0.658], [0.981, 6.322, 2.691], [4.778, 9.051, 0.09], [0.948, 3.456, 9.449], [6.68, 13.437, 3.773], [3.957, 5.195, 11.556], [7.494, 7.54, 4.744], [7.562, 10.442, 11.9], [1.574, 12.345, 10.907], [4.201, 3.261, 7.706], [5.453, 8.235, 5.588], [2.539, 6.651, 10.383], [10.331, 5.112, 7.611], [5.018, 6.684, 0.538], [5.352, 0.509, 2.28], [2.439, 10.241, 5.591], [13.998, 3.707, 7.529], [7.97, 5.371, 7.484], [14.264, 2.507, 13.063], [7.633, 10.794, 6.739], [3.947, 9.714, 11.189], [6.215, 13.901, 11.939], [12.405, 0.008, 14.155], [1.922, 10.953, 14.4], [12.611, 10.42, 11.0], [1.63, 10.024, 3.361], [9.195, 0.956, 1.843], [8.168, 1.67, 9.452], [10.831, 9.106, 11.588], [0.041, 8.905, 11.081], [8.567, 1.395, 5.625], [10.372, 2.41, 9.64], [5.534, 11.498, 3.826], [13.417, 6.989, 13.959], [13.449, 0.492, 10.31], [4.882, 5.442, 7.301], [11.111, 6.606, 13.738], [3.502, 13.723, 1.874], [5.341, 1.605, 12.134], [8.674, 7.594, 1.231], [2.182, 2.233, 0.863], [9.3, 9.551, 7.784], [14.054, 10.599, 14.207], [2.153, 1.074, 7.586], [11.399, 10.605, 7.431], [8.135, 2.16, 0.127], [6.949, 8.459, 2.575], [12.553, 3.494, 11.923], [6.425, 3.62, 4.771], [13.27, 4.206, 4.09], [3.824, 12.113, 5.483], [11.874, 0.889, 3.941], [6.579, 8.293, 9.386], [11.18, 12.301, 2.042], [0.815, 9.124, 8.906], [2.823, 12.3, 8.915], [10.817, 7.376, 9.86], [13.574, 8.747, 1.089], [6.689, 11.921, 8.624], [7.747, 10.973, 14.173], [9.825, 3.985, 3.913], [0.484, 5.452, 10.561], [13.382, 12.024, 4.89], [3.331, 5.578, 13.824], [6.223, 13.974, 7.585], [11.15, 6.725, 6.139], [14.05, 8.519, 5.656], [13.768, 7.624, 7.777], [1.342, 13.26, 7.393], [9.275, 6.019, 10.974], [10.512, 13.084, 10.207], [10.063, 3.07, 13.52], [12.285, 0.2, 7.206], [9.343, 10.912, 2.586], [2.055, 3.441, 4.739], [1.874, 14.269, 3.576]]}}, "run_times": ["melt and quench on a learned NEP in LAMMPS, and an anneal on PET-MAD-S 1.6, 6 runs (100 atoms): 701 to 837 s each on 4 vCPUs (Intel Xeon).", "r²SCAN+rVV10 relaxation in VASP, 6 runs (100 atoms): 548 to 2,835 s each on 16 vCPUs (AMD EPYC, Intel Xeon).", "r²SCAN response to a field in VASP, 4 runs (100 atoms): 1,066 to 1,596 s each on 16 vCPUs (Intel Xeon).", "r²SCAN+rVV10 force constants in VASP, 4 runs (100 atoms): 445 to 817 s each on 16 vCPUs (AMD EPYC, Intel Xeon).", "r²SCAN+rVV10 elastic constants in VASP, 6 runs (100 atoms): 660 to 1,261 s each on 16 vCPUs (AMD EPYC, Intel Xeon).", "HSE06 levels in VASP, 4 runs (100 atoms): 152 to 250 s each on 16 vCPUs (AMD EPYC, Intel Xeon).", "r²SCAN optical spectrum in VASP, 4 runs (100 atoms): 513 to 660 s each on 16 vCPUs (AMD EPYC, Intel Xeon)."]}